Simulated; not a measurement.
{"material": "amorphous SiO₂/largely crystalline HfO₂ with an oxide layer of Te, at 10.9×10¹⁴ cations/cm²", "family": "thinner and thicker dipole layers between amorphous silica and largely crystalline hafnia", "design": {"dopant": "Te", "codopant": null, "share": 50, "cations": 12}, "added_cations_1e14_per_cm2": {"Te": 10.88}, "method": "Learned potentials made this structure. NEP89 quenched the two films, and PET-MAD relaxed them, and then, with every mass set to 25 u, melted the middle of the stack at 5000 K, held it at 3200 K for 4.5 ps, cooled it to 1400 K in 9 ps and then to 100 K, and relaxed it. r²SCAN at 500 eV (PAW, Γ point, dipole correction) then relaxed it for up to 12 steps, towards 0.12 eV/Å. Atoms tagged 0 stayed where the potentials put them, and those tagged 2 moved as one body. The undoped stacks' and crystalline oxides' values were calculated beforehand in the DFT code, with the same PAW files. A threshold shift is the vacuum step of a blank, which is the same stack with a layer of HfO₂, less this stack's. The blank's layer has as many cations as this one. What HSE06 adds to the blank is taken from a blank with eight. No cell was tested for whether bonds still join the silica to the hafnia.", "check_against_measurements": "At this dose the method failed its check. With La, Al and Y, mean shifts from the blank were 0.37 V off, where predicting no shift gives 0.29, though the three came out in the measured order. From the stack with no layer, which wasn't the check's zero, they were 0.20 V off. The measured values were interpolated or scaled from other doses, and the other elements and quantities are unchecked at this one. No measured shift was compared for Te.", "limits": "There is no silicon channel, gate metal or fixed charge, and the layer was put at the interface by hand. The potentials have no explicit long-range electrostatics. PET-MAD's energies favour large dipoles more than r²SCAN's do, so it probably exaggerates differences between layers. The slab's free faces can set its gap. The melt's height is fixed by an assumed volume for each oxide, which the added thickness mostly repeats.", "note": "This is one small glass. Its step scatters from glass to glass by 0.6 to 1.2 V, depending on the layer, so only the mean of many is a prediction. A state's shares are as the DFT code divides it among the atoms, and another division would give other shares.", "zero_of_the_shifts": "The blank only adds HfO₂ to HfO₂, which should shift nothing, yet its vacuum step lies 0.41 ± 0.05 V from that of the stack with no layer, for an unknown cause. So the zero of these shifts is unsure by about that much, and those from the blank were mostly more negative than the measured ones.", "threshold_shift_of_all_cells_V": {"mean": -0.941, "standard_error": 0.08, "cells": 128, "mean_from_the_stack_with_no_layer": -0.531}, "r2SCAN": {"vacuum_step_hafnia_less_silica_eV": -0.288, "slab_gap_eV": 3.121, "highest_filled_state_shares": {"O": 0.95, "Si": 0.0, "Hf": 0.05, "Te": 0.0}, "lowest_empty_state_shares": {"O": 0.43, "Si": 0.04, "Hf": 0.0, "Te": 0.53}, "threshold_shift_V": -1.521, "largest_force_left_eV_per_angstrom": 0.093, "dopants": {"Te": {"effective_coordination_number": 3.33, "oxygen_bond_angstrom": 1.934, "share_of_its_oxygens_on_Si": 0.31, "share_of_its_oxygens_on_Hf": 0.21}}, "Si_O_Si_bridges": 42, "oxygens_on_one_Si": 12, "O_O_bonds": 0}, "structure_from_the_learned_potentials": {"cell_angstrom": [10.5, 10.5, 32.0], "elements": "O Si Si Si O O O Si O O O Si Si O Si O Si Si Si O Si O O Si O O O Si Si O O O O O Si O O Si O O Si O O O O Si O O Si O O O O Si O Si O O O Si Si O O Si O O O O O O O O Hf O O Hf O O O O Hf O O Hf Hf O Hf O O O Hf O Hf O O O O O Hf O Hf O O O Hf O O Hf O O Hf Hf O O Hf O O O O Hf Hf O O O O Hf O Hf O O Hf O O O Hf O O O Hf O Hf O O Hf O O O Te O O Te O Te O O O O O O Te O Te O O Te O O Te O Te Te O O O Te Te Te O O O", "tags": "111000111110010001101110010110011100010110000011001010110000011100100001212122111212211222111112212121112212111121222211221111222212112222221121111111111111111111111111111111111111", "positions_angstrom": [[4.967, 5.833, 12.001], [4.356, 4.44, 11.487], [6.73, 6.959, 9.159], [1.159, 3.825, 6.026], [6.919, 7.622, 6.042], [6.469, 1.469, 6.263], [9.971, 4.343, 10.004], [8.345, 4.335, 10.352], [2.095, 2.072, 13.655], [7.875, 0.473, 11.249], [2.662, 7.713, 10.137], [8.874, 3.632, 6.351], [10.361, 4.846, 8.527], [1.224, 8.781, 15.578], [3.841, 4.795, 5.83], [1.033, 4.197, 7.613], [7.846, 0.888, 6.94], [7.334, 1.333, 9.959], [3.148, 9.217, 10.089], [4.77, 3.497, 5.431], [8.618, 5.714, 12.951], [10.114, 0.816, 10.312], [3.458, 9.678, 13.96], [8.081, 8.376, 6.925], [1.217, 0.791, 8.263], [10.037, 6.408, 12.666], [1.856, 8.238, 7.443], [4.585, 9.678, 12.791], [0.614, 10.426, 9.434], [8.982, 2.022, 6.645], [10.392, 9.069, 8.895], [8.316, 4.457, 11.964], [6.142, 7.589, 10.527], [7.379, 6.728, 12.769], [2.26, 1.358, 7.16], [3.602, 4.779, 7.429], [3.718, 9.927, 8.653], [9.42, 0.118, 11.632], [2.317, 4.683, 5.237], [7.793, 2.891, 9.956], [6.12, 0.296, 18.498], [7.567, 8.204, 8.485], [1.594, 2.268, 6.011], [10.159, 4.002, 5.4], [4.715, 6.122, 5.508], [6.066, 3.047, 6.314], [2.826, 4.328, 12.116], [5.734, 1.362, 10.249], [0.318, 7.854, 7.919], [0.245, 6.421, 8.692], [1.776, 10.064, 10.485], [8.157, 9.908, 6.384], [4.184, 9.63, 11.242], [4.162, 3.597, 8.371], [9.967, 0.851, 12.938], [5.982, 7.112, 12.062], [7.372, 3.883, 5.79], [3.384, 2.216, 7.972], [7.768, 0.681, 8.526], [3.17, 9.232, 7.277], [5.41, 7.195, 6.518], [4.18, 4.159, 9.892], [7.566, 5.62, 9.677], [4.964, 1.69, 11.632], [5.585, 6.609, 8.033], [2.811, 0.039, 6.384], [5.27, 3.228, 12.097], [9.612, 7.793, 6.798], [8.996, 4.578, 7.674], [4.389, 8.449, 6.586], [5.712, 3.369, 7.886], [5.466, 8.325, 13.01], [4.267, 0.022, 26.334], [1.941, 0.009, 21.07], [5.74, 0.023, 24.949], [3.294, 0.021, 22.535], [2.975, 8.78, 26.706], [8.26, 7.021, 24.755], [9.62, 8.815, 22.846], [7.247, 0.085, 21.222], [0.638, 1.796, 21.339], [8.263, 3.522, 24.756], [7.111, 8.81, 23.095], [4.267, 3.522, 26.337], [6.852, 5.275, 25.24], [4.399, 8.547, 22.396], [0.542, 5.199, 21.442], [5.735, 7.024, 24.947], [0.168, 1.772, 26.757], [0.168, 8.774, 26.759], [5.908, 1.818, 21.364], [10.066, 6.998, 21.275], [8.569, 3.492, 22.682], [7.137, 1.796, 23.117], [1.833, 5.3, 23.107], [3.014, 0.023, 24.748], [5.415, 8.771, 26.762], [1.848, 8.7, 22.983], [9.519, 3.522, 26.337], [4.711, 6.556, 19.682], [1.601, 5.277, 25.235], [1.945, 3.546, 21.152], [4.401, 5.437, 22.618], [2.388, 7.04, 18.077], [1.605, 1.774, 25.234], [0.483, 7.026, 24.944], [7.098, 4.611, 16.982], [6.855, 1.772, 25.242], [4.391, 1.78, 22.85], [9.605, 5.249, 22.93], [6.064, 8.967, 21.234], [8.504, 7.047, 22.644], [5.739, 3.524, 24.95], [7.101, 5.27, 23.097], [1.604, 8.775, 25.232], [0.488, 0.024, 24.943], [0.166, 5.274, 26.76], [5.413, 5.274, 26.763], [2.287, 6.656, 20.876], [3.316, 3.514, 22.594], [9.517, 7.023, 26.336], [8.265, 0.016, 24.756], [4.719, 3.535, 21.059], [9.712, 1.794, 22.892], [10.248, 2.906, 14.426], [8.572, 0.078, 22.686], [3.012, 3.525, 24.753], [9.522, 0.02, 26.336], [8.226, 5.275, 26.71], [8.228, 1.775, 26.711], [0.487, 8.906, 21.285], [2.972, 5.279, 26.706], [0.303, 8.41, 19.264], [7.238, 3.525, 21.197], [6.853, 8.773, 25.24], [3.008, 7.032, 24.75], [0.487, 3.525, 24.944], [2.976, 1.776, 26.705], [4.264, 7.025, 26.335], [5.416, 1.772, 26.762], [3.16, 7.012, 22.689], [1.894, 1.747, 23.035], [8.226, 8.772, 26.713], [6.013, 5.172, 21.354], [0.69, 1.851, 19.186], [2.049, 10.301, 17.762], [1.708, 8.084, 12.873], [2.685, 8.078, 14.793], [6.602, 5.002, 19.305], [0.695, 5.452, 19.224], [1.864, 2.659, 11.928], [8.64, 5.148, 14.48], [2.975, 5.644, 19.227], [8.793, 6.141, 18.526], [4.002, 8.532, 16.41], [4.638, 0.304, 17.732], [5.29, 0.66, 12.855], [9.224, 0.824, 15.681], [8.935, 8.595, 16.91], [3.609, 9.201, 18.122], [3.356, 1.724, 11.217], [0.502, 1.083, 14.722], [4.311, 5.144, 17.474], [9.93, 0.084, 21.079], [5.856, 6.076, 17.888], [6.234, 1.64, 19.336], [1.25, 2.059, 16.39], [2.11, 1.733, 18.023], [7.261, 0.429, 17.314], [8.598, 3.41, 15.278], [0.615, 7.615, 11.492], [9.708, 9.015, 11.712], [9.545, 3.883, 16.829], [7.003, 7.065, 21.19], [8.019, 9.82, 15.961], [8.352, 4.283, 18.468], [0.149, 6.976, 18.096], [9.926, 3.529, 21.076], [4.713, 0.096, 21.07], [6.138, 9.29, 19.148]]}, "structure_after_r2SCAN": {"cell_angstrom": [10.5, 10.5, 32.0], "elements": "O Si Si Si O O O Si O O O Si Si O Si O Si Si Si O Si O O Si O O O Si Si O O O O O Si O O Si O O Si O O O O Si O O Si O O O O Si O Si O O O Si Si O O Si O O O O O O O O Hf O O Hf O O O O Hf O O Hf Hf O Hf O O O Hf O Hf O O O O O Hf O Hf O O O Hf O O Hf O O Hf Hf O O Hf O O O O Hf Hf O O O O Hf O Hf O O Hf O O O Hf O O O Hf O Hf O O Hf O O O Te O O Te O Te O O O O O O Te O Te O O Te O O Te O Te Te O O O Te Te Te O O O", "tags": "111000111110010001101110010110011100010110000011001010110000011100100001212122111212211222111112212121112212111121222211221111222212112222221121111111111111111111111111111111111111", "positions_angstrom": [[5.045, 5.803, 11.968], [4.367, 4.436, 11.488], [6.71, 6.978, 9.16], [1.159, 3.825, 6.026], [6.919, 7.622, 6.042], [6.469, 1.469, 6.263], [9.948, 4.352, 10.001], [8.323, 4.357, 10.361], [1.897, 2.306, 13.768], [7.898, 0.489, 11.216], [2.901, 7.614, 10.085], [8.874, 3.632, 6.351], [10.361, 4.846, 8.527], [0.986, 9.126, 15.412], [3.841, 4.795, 5.83], [1.033, 4.197, 7.613], [7.846, 0.888, 6.94], [7.307, 1.344, 9.957], [3.219, 9.141, 10.07], [4.77, 3.497, 5.431], [8.582, 5.837, 12.895], [10.208, 0.825, 10.37], [3.409, 9.75, 13.974], [8.081, 8.376, 6.925], [1.217, 0.791, 8.263], [10.037, 6.452, 12.581], [1.856, 8.238, 7.443], [4.528, 9.686, 12.808], [0.642, 10.409, 9.446], [8.982, 2.022, 6.645], [10.392, 9.069, 8.895], [8.287, 4.528, 11.97], [6.074, 7.649, 10.479], [7.408, 6.892, 12.621], [2.26, 1.358, 7.16], [3.602, 4.779, 7.429], [3.718, 9.927, 8.653], [9.434, 0.228, 11.696], [2.317, 4.683, 5.237], [7.769, 2.907, 9.97], [5.631, 0.709, 18.486], [7.567, 8.204, 8.485], [1.594, 2.268, 6.011], [10.159, 4.002, 5.4], [4.715, 6.122, 5.508], [6.066, 3.047, 6.314], [2.85, 4.369, 12.132], [5.706, 1.359, 10.26], [0.318, 7.854, 7.919], [0.245, 6.421, 8.692], [1.782, 9.905, 10.459], [8.157, 9.908, 6.384], [4.162, 9.701, 11.249], [4.162, 3.597, 8.371], [9.875, 1.073, 12.966], [5.942, 7.16, 12.011], [7.372, 3.883, 5.79], [3.384, 2.216, 7.972], [7.768, 0.681, 8.526], [3.17, 9.232, 7.277], [5.41, 7.195, 6.518], [4.162, 4.125, 9.896], [7.547, 5.645, 9.681], [4.925, 1.664, 11.654], [5.585, 6.609, 8.033], [2.811, 0.039, 6.384], [5.254, 3.206, 12.092], [9.612, 7.793, 6.798], [8.996, 4.578, 7.674], [4.389, 8.449, 6.586], [5.712, 3.369, 7.886], [5.36, 8.301, 13.005], [3.711, 0.409, 26.338], [1.391, 0.404, 21.059], [5.183, 0.41, 24.954], [2.738, 0.407, 22.53], [2.418, 9.166, 26.711], [7.703, 7.408, 24.759], [9.066, 9.206, 22.858], [6.686, 0.457, 21.226], [0.064, 2.186, 21.357], [7.706, 3.909, 24.76], [6.552, 9.196, 23.091], [3.711, 3.91, 26.341], [6.295, 5.662, 25.245], [3.851, 8.928, 22.391], [-0.002, 5.583, 21.452], [5.178, 7.41, 24.951], [-0.388, 2.159, 26.762], [-0.389, 9.161, 26.764], [5.363, 2.204, 21.362], [9.536, 7.386, 21.3], [8.012, 3.889, 22.693], [6.581, 2.181, 23.111], [1.29, 5.688, 23.105], [2.458, 0.41, 24.753], [4.859, 9.158, 26.766], [1.3, 9.081, 22.964], [8.963, 3.909, 26.342], [4.196, 6.914, 19.666], [1.044, 5.664, 25.239], [1.402, 3.924, 21.143], [3.864, 5.83, 22.617], [1.877, 7.42, 18.085], [1.048, 2.161, 25.238], [-0.073, 7.413, 24.948], [6.669, 5.013, 16.968], [6.298, 2.16, 25.246], [3.838, 2.162, 22.837], [9.064, 5.635, 22.942], [5.516, 9.341, 21.244], [7.959, 7.43, 22.655], [5.183, 3.91, 24.954], [6.553, 5.664, 23.092], [1.047, 9.162, 25.237], [-0.068, 0.411, 24.948], [-0.391, 5.661, 26.764], [4.856, 5.661, 26.767], [1.795, 6.98, 20.864], [2.766, 3.899, 22.594], [8.961, 7.41, 26.341], [7.709, 0.404, 24.761], [4.169, 3.925, 21.057], [9.157, 2.19, 22.904], [9.963, 3.164, 14.479], [8.01, 0.469, 22.696], [2.456, 3.912, 24.757], [8.966, 0.407, 26.34], [7.669, 5.662, 26.715], [7.672, 2.162, 26.716], [-0.074, 9.307, 21.302], [2.416, 5.666, 26.71], [-0.224, 8.782, 19.283], [6.686, 3.918, 21.201], [6.296, 9.16, 25.244], [2.451, 7.419, 24.755], [-0.07, 3.912, 24.949], [2.419, 2.163, 26.71], [3.708, 7.412, 26.339], [4.859, 2.16, 26.767], [2.62, 7.391, 22.707], [1.342, 2.133, 23.03], [7.669, 9.159, 26.717], [5.465, 5.563, 21.345], [0.098, 2.201, 19.188], [1.566, 10.683, 17.834], [1.777, 7.97, 12.907], [2.5, 8.301, 14.931], [6.092, 5.372, 19.29], [0.192, 5.832, 19.227], [1.824, 2.754, 11.999], [8.521, 5.405, 14.457], [2.456, 6.022, 19.225], [8.31, 6.5, 18.567], [3.63, 8.932, 16.556], [4.107, 0.748, 17.798], [5.298, 0.644, 12.872], [8.877, 1.154, 15.744], [8.429, 8.98, 16.93], [3.155, 9.635, 18.239], [3.284, 1.707, 11.373], [0.229, 1.403, 14.864], [3.851, 5.508, 17.408], [9.367, 0.477, 21.092], [5.364, 6.434, 17.86], [5.777, 2.037, 19.338], [0.923, 2.472, 16.476], [1.617, 2.099, 18.174], [6.737, 0.817, 17.26], [8.325, 3.714, 15.315], [0.595, 7.732, 11.556], [9.765, 9.139, 11.899], [9.148, 4.238, 16.89], [6.467, 7.454, 21.183], [7.581, 10.219, 15.961], [7.843, 4.662, 18.488], [-0.351, 7.35, 18.124], [9.372, 3.926, 21.077], [4.152, 0.479, 21.046], [5.593, 9.69, 19.119]]}, "run_times": ["melt and quench of 2 cells with the learned potential PET-MAD, 64 runs (180 atoms): 2,871 to 10,060 s each on 4 vCPUs (AMD EPYC, Intel Xeon).", "r²SCAN relaxation, 128 runs (180 atoms): 181 to 1,734 s each on 16 vCPUs (AMD EPYC, Intel Xeon).", "HSE06 single point, 4 runs (180 atoms): 1,315 to 2,470 s each on 16 vCPUs (Intel Xeon)."]}